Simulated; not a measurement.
{"formula": "TlSbF6", "space_group": "R-3m", "property": "Mössbauer parameters", "of": {"nucleus": "121Sb"}, "method": {"name": "r²SCAN", "program": "dft", "known_error": "In our tests its isomer shifts missed 16 measured ones by 0.5 mm/s on average, and its quadrupole couplings missed 83 measured ones of various elements, three of them Sb's, by 10% in the median."}, "notes": ["The parameters are for atoms at rest. Velocities are for the γ ray of 37.13 keV. The coupling is eQVzz, for the ground level's tabulated quadrupole moment Q of −543 mb (Stone, IAEA, INDC(NDS)-0833, 2021).", "The isomer shift is against InSb, from the density at the nucleus by a straight line that is fitted to the measured shifts of 16 sites. In our tests that line put InSb itself at +0.47 mm/s, and not at zero. How well it ranks similar crystals hasn't been tested.", "Spin–orbit coupling is left out, which can move the gradients at and beside Tl and Sb. In our tests it moved some heavy elements' by next to nothing, and Bi's in Bi₂Se₃ by over half.", "The remaining notes are on the crystal's structure and ground state.", "A real form can lie above another if it is made at high pressure or temperature. DFT can also misrank two forms, as r²SCAN puts rutile above anatase, and hcp Co above bcc.", "Without spin–orbit coupling, the gap in r²SCAN of a halide of Tl or Pb is typically about 10% too narrow."], "caution": "The crystal's structure or ground state is in some doubt; see the notes after the results.", "structure": {"cell": {"a": 7.754, "c": 7.717}, "sites": [["Tl", "3a", 0, 0, 0], ["Sb", "3b", 0, 0, 0.5], ["F", "18h", 0.114, 0.886, 0.6451]], "relaxed_in": "r²SCAN", "starting_structure": "a calculated one from the Materials Project"}, "values": {"sites": {"Sb": {"isomer_shift_mm_per_s": 9.87, "quadrupole_coupling_mm_per_s": 0.71, "Vzz_1e21_V_per_m2": -1.61, "asymmetry": 0, "Vzz_axis": "along c"}}}, "ground_state": {"method": "r²SCAN", "program": "dft", "energy_above_hull_meV_per_atom": 6, "magnetic_order": "none"}, "notes_on_the_results": {"notes": ["By Löwdin's projections, Sb's valence shell holds 0.88 s and 1.47 p electrons, of which the p orbital along the axis of Vzz holds 0.50 electrons, and the two across it 0.49 each on average. These counts move charge from anions to cations, so they compare only between sites with like neighbours, and to about 0.03 electron. In our tests an imbalance of under 0.2 electron followed the gradient poorly. In a few test crystals an s electron was worth about −19 mm/s of shift, and a p electron +1.", "The remaining notes are on the crystal's structure and ground state.", "The crystal lies 6 meV per atom above another structure of this formula, one built by analogy with a form of TlAsF₆, in space group R-3."]}, "run_times": {"this_property": ["r²SCAN single point with electric field gradients (8 atoms, 7×7×7 k-mesh): 7 s on 4 vCPUs (AMD EPYC).", "r²SCAN single point (8 atoms, 7×7×7 k-mesh): 11 s on 4 vCPUs (AMD EPYC).", "Together these used 72 vCPU-seconds."]}}